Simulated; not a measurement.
{"formula": "PdAgAuIn", "space_group": "I-4m2", "property": "relaxed structure and formation energy", "method": {"name": "r²SCAN", "program": "dft", "known_error": "On alloys and other crystals with few anions or none in our tests, it missed measured formation enthalpies by 0.05 eV per atom and volumes by 1.5% on average. Its competing phases and elements may have used any of our builds. Put on one zero, their energies agreed within 0.13 meV per atom in nine of ten, but about one magnetic run in fifty ended in another state."}, "notes": ["A learned potential took the relaxation's first steps, and DFT finished it. No distortion of lower symmetry was looked for, except any that an order of spins or orbitals brings, so the crystal may be unstable against one.", "The values with spin–orbit coupling rest on a further run, with no atom moved. All the others leave it out.", "The hull is built from a list of measured and predicted phases of these elements, in the same method. Most of those were relaxed by a learned potential and then loosely by DFT, which in a few left the potential's cell as it was.", "In our tests the cohesive energies of 22 transition metals missed by 0.4 eV per atom on average, and a compound carries its elements' errors in proportion.", "The states at the Fermi level are averaged over about 0.1 eV.", "The formation energy is relative to fcc Pd (ferromagnetic in r²SCAN, unlike the real metal; the moments lower that metal by about 10 meV per Pd atom), fcc Ag, fcc Au and tetragonal In.", "Our list of phases has no other structure of this formula, so none was compared."], "structure": {"cell": {"a": 4.234, "c": 7.762}, "sites": [["Pd", "2a", 0, 0, 0], ["Ag", "2c", 0, 0.5, 0.25], ["Au", "2b", 0, 0, 0.5], ["In", "2d", 0, 0.5, 0.75]], "relaxed_in": "r²SCAN", "before_relaxation": {"source": "a calculated one from the Alexandria database", "space_group": "I-4m2", "cell": {"a": 4.257, "c": 7.903}, "sites": [["Pd", "2a", 0, 0, 0], ["Ag", "2c", 0, 0.5, 0.25], ["Au", "2b", 0, 0, 0.5], ["In", "2d", 0, 0.5, 0.75]]}}, "values": {"formation_energy_eV_per_atom": -0.293, "energy_above_hull_meV_per_atom": 33, "cohesive_energy_eV_per_atom": 3.49, "band_gap_eV": 0.0, "states_at_fermi_level_per_eV_per_atom": 0.35, "unenhanced_sommerfeld_coefficient_mJ_per_K2_per_mol_of_atoms": 0.82, "density_g_per_cm3": 12.55, "volume_Å3_per_atom": 17.4, "magnetic_order": "none", "formation_energy_with_spin_orbit_eV_per_atom": -0.295, "band_gap_with_spin_orbit_eV": 0.0, "states_at_fermi_level_with_spin_orbit_per_eV_per_atom": 0.35, "dimensions_of_bonding": 3, "is_polar": false, "nearest_neighbours_Å": {"Ag–Au": 2.87, "Pd–Ag": 2.87, "Pd–In": 2.87}, "neighbours": {"Pd": "4 Ag at 2.87 Å, 4 In at 2.87 Å and 4 Au at 2.99 Å [cuboctahedron]", "Ag": "4 Pd at 2.87 Å, 4 Au at 2.87 Å and 4 In at 2.99 Å [cuboctahedron]", "Au": "4 Ag at 2.87 Å, 4 In at 2.87 Å and 4 Pd at 2.99 Å [cuboctahedron]", "In": "4 Pd at 2.87 Å, 4 Au at 2.87 Å and 4 Ag at 2.99 Å [cuboctahedron]"}, "lowest_mixture_of_other_formulas": [{"formula": "AgAu", "space_group": "P4/mmm", "share_of_atoms": 0.5, "formation_energy_eV_per_atom": -0.079, "structure_is_by_analogy": true}, {"formula": "Pd13In9", "space_group": "P-3m1", "share_of_atoms": 0.262, "formation_energy_eV_per_atom": -0.588, "structure_is_by_analogy": true}, {"formula": "Pd2In3", "space_group": "P-3m1", "share_of_atoms": 0.238, "formation_energy_eV_per_atom": -0.556, "structure_is_from": "the Materials Project"}], "energy_above_that_mixture_meV_per_atom": 33}, "notes_on_the_results": {"notes": ["No lower state came from starting with parallel spins."]}, "run_times": {"relaxation_and_ground_state": ["The learned potential PET-MAD, first guess at the structure, which DFT may not use (4 atoms): 13 s on 4 vCPUs (Intel Xeon).", "r²SCAN single point, 4 runs (4 atoms): from 7 s (432 k-points, light settings) to 12 s (128 k-points, spin-polarised) on 4 vCPUs (Intel Xeon), summing to 40 s.", "r²SCAN relaxation (4 atoms, 600 k-points, 10 steps): 27 s on 4 vCPUs (Intel Xeon).", "r²SCAN relaxation (4 atoms, 3,456 k-points, 6 steps): 16 s on 16 vCPUs (AMD EPYC).", "r²SCAN single point with band energies (4 atoms, 9×9×9 k-mesh, bands at 301 k-points): 19 s on 4 vCPUs (Intel Xeon).", "r²SCAN single point with density of states (4 atoms, 2,025 k-points): 23 s on 4 vCPUs (Intel Xeon).", "r²SCAN+SOC single point with density of states (4 atoms, 2,025 k-points): 37 s on 16 vCPUs (Intel Xeon).", "Together these used 22 vCPU-minutes."]}}